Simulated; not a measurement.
{"formula": "Rb3LiCu2F9", "space_group": "P-3m1", "property": "Bader charges", "method": {"name": "r²SCAN, with Bader's analysis of the density", "program": "our DFT code", "known_error": "In our tests on over 100 crystals, our DFT code's and VASP's mean charges of an element differed by 0.01 e in the median, and by about 0.3 e at most, in perchlorates, where our DFT code's match a calculation with all the electrons."}, "notes": ["Sites are numbered by element in the order of the structure's list, and are given only where an element's atoms differ by 0.05 e or more.", "A range is over the atoms of one site, which the magnetic order or its distortion makes unlike.", "A Bader charge is not an oxidation state: in a salt it's usually smaller, and in an alloy it also counts how the atoms share the space.", "Our own script averages the atoms' charges, and gives any maximum of the density on a bond between two like atoms of a non-metal or metalloid to those atoms.", "The remaining notes are on the crystal's structure and ground state.", "r²SCAN can choose the wrong magnetic order, or give one to a crystal that really has none."], "caution": "The crystal's structure or ground state is in some doubt; see the notes after the results.", "structure": {"cell": {"a": 5.735, "c": 7.049}, "sites": [["Rb", "1a", 0, 0, 0], ["Rb", "2d", "1/3", "2/3", 0.3441], ["Li", "1b", 0, 0, 0.5], ["Cu", "2d", "1/3", "2/3", 0.8354], ["F", "3e", 0.5, 0, 0], ["F", "6i", 0.1731, 0.8269, 0.6805]], "relaxed_in": "r²SCAN", "starting_structure": "a calculated one from the Alexandria database"}, "values": {"mean_charges_e": {"Rb": 0.9, "Li": 0.93, "Cu": 1.58, "F": -0.76}, "charges_of_unlike_sites_e": {"F1": -0.74, "F2": {"from": -0.8, "to": -0.75}}, "mean_basin_volumes_Å3": {"Rb": 21.0, "Li": 3.4, "Cu": 7.9, "F": 13.2}}, "ground_state": {"method": "r²SCAN", "program": "our DFT code", "energy_above_hull_meV_per_atom": 16, "magnetic_order": "antiferromagnetic"}, "notes_on_the_results": {"notes": ["The remaining notes are on the crystal's structure and ground state.", "In its magnetic order, a distortion strains the crystal by up to 0.9% and shifts atoms by up to 0.09 Å, which is averaged out in the structure that is given.", "Without a U, the gap in r²SCAN of a compound with moments on an open d shell can be several times too narrow."]}, "run_times": {"this_property": ["Our DFT code, r²SCAN single point with Bader charges (30 atoms, 96 k-points, spin-polarised): 30 s on 16 vCPUs (AMD EPYC)."]}}